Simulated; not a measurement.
{"formula": "Zr5Pb3Si", "space_group": "P6_3/mcm", "property": "Bader charges", "method": {"name": "r²SCAN, with Bader's analysis of the density", "program": "our DFT code", "known_error": "In our tests on over 100 crystals, our DFT code's and VASP's mean charges of an element differed by 0.01 e in the median, and by about 0.3 e at most, in perchlorates, where our DFT code's match a calculation with all the electrons."}, "notes": ["Sites are numbered by element in the order of the structure's list, and are given only where an element's atoms differ by 0.05 e or more.", "A Bader charge is not an oxidation state: in a salt it's usually smaller, and in an alloy it also counts how the atoms share the space.", "Our own script averages the atoms' charges, and gives any maximum of the density on a bond between two like atoms of a non-metal or metalloid to those atoms.", "Electrons between the atoms, as in an electride, count as an atom's unless the density has a maximum there.", "The values leave out spin–orbit coupling."], "structure": {"cell": {"a": 8.78, "c": 5.939}, "sites": [["Zr", "4d", "1/3", "2/3", 0], ["Zr", "6g", 0.2543, 0, 0.25], ["Pb", "6g", 0.6054, 0, 0.25], ["Si", "2b", 0, 0, 0]], "relaxed_in": "r²SCAN", "starting_structure": "a calculated one from the Materials Project"}, "values": {"mean_charges_e": {"Zr": 1.18, "Pb": -1.47, "Si": -1.48}, "charges_of_unlike_sites_e": {"Zr1": 0.97, "Zr2": 1.32}, "mean_basin_volumes_Å3": {"Zr": 17.0, "Pb": 30.4, "Si": 21.9}}, "ground_state": {"method": "r²SCAN", "program": "our DFT code", "energy_above_hull_meV_per_atom": 0, "magnetic_order": "none"}, "run_times": {"this_property": ["Our DFT code, r²SCAN single point with Bader charges (18 atoms, 324 k-points): 17 s on 16 vCPUs (AMD EPYC)."]}}